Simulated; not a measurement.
{"formula": "RuRhCuSi", "space_group": "F-43m", "property": "Bader charges", "method": {"name": "r²SCAN, with Bader's analysis of the density", "program": "our DFT code", "known_error": "In our tests on over 100 crystals, our DFT code's and VASP's mean charges of an element differed by 0.01 e in the median, and by about 0.3 e at most, in perchlorates, where our DFT code's match a calculation with all the electrons."}, "notes": ["A Bader charge is not an oxidation state: in a salt it's usually smaller, and in an alloy it also counts how the atoms share the space.", "Our own script averages the atoms' charges, and gives any maximum of the density on a bond between two like atoms of a non-metal or metalloid to those atoms.", "Electrons between the atoms, as in an electride, count as an atom's unless the density has a maximum there."], "values": {"mean_charges_e": {"Ru": -0.41, "Rh": -0.56, "Cu": 0.26, "Si": 0.71}, "mean_basin_volumes_Å3": {"Ru": 15.0, "Rh": 14.9, "Cu": 9.5, "Si": 10.3}}, "structure": {"cell": {"a": 5.838}, "sites": [["Ru", "4a", 0, 0, 0], ["Rh", "4b", 0.5, 0.5, 0.5], ["Cu", "4c", 0.25, 0.25, 0.25], ["Si", "4d", 0.75, 0.75, 0.75]], "relaxed_in": "r²SCAN", "starting_structure": "a calculated one from the Alexandria database"}, "ground_state": {"method": "r²SCAN", "program": "our DFT code", "energy_above_hull_meV_per_atom": 77, "magnetic_order": "none"}, "run_times": {"this_property": ["Our DFT code, r²SCAN single point with Bader charges (4 atoms, 16×16×16 k-mesh): 12 s on 4 vCPUs (AMD EPYC)."]}}